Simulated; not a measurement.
{"subject": "A step of wet etching: the Ga–Sb bond of GaCl₂(H₂O)–SbH₂, attacked in water by Br₂, as an oxidant, with 3 further water molecules", "context": "The cluster is a free molecule that stands for one site of GaSb, with no lattice to hold it. A metal starts with at most four neighbours here, fewer than it has in many solids, and so may react far more easily than its film. Its levels include its uptake of water, which is taken to be fast, so they aren't like for like with a nonmetal's. It can take up only the case's own few waters, which it shares with any second metal, so it may still have too few. The etchant is met in bromine water, and HBr with an oxidant. Clusters and etchants are crossed systematically, so this needn't be a workable etch, and one step's rate isn't a film's etch rate.", "cluster_smiles": "[OH2]->[Ga:1]([Cl])([Cl])[SbH2:2]", "etchant_smiles": "[Br:3][Br:4]", "numbered_atoms": "1 is the centre, 2 leaves it, and 3 or an atom like it attacks, and parts from 4. Protons on N, O, S and halogens are free to move, so the names are of the starting forms.", "total_charge": 0, "method": {"search": "A learned potential (OrbMol-v2), with a correction for the solvent that we fitted to DFT, searched at random for the complexes, intermediates and saddles, with protons passing directly or by way of the other molecules. It kept only paths on which the named etchant breaks the named bond, though a water may bind the centre too, and which leave the cluster's other bonds whole. So an attack by another of the molecules, on another bond or on a capping group may be faster. Most of that search ran on a quicker network that we taught to copy the potential, which then refined the lowest. A second search tried more of the waters on each metal, and other ways of sharing them and their protons, at the minima and saddles of the likelier paths, and a third did so again at those that then seemed to decide the barrier. DFT converged those that seemed clearly lower, and ωB97M-V chose among them. B3LYP-D4 binds each of a metal's ligands about 10 kJ/mol more weakly than ωB97M-V. That, and its liking for H₃O⁺, were then allowed for in choosing those forms, the paths and the side wells. All structures are closed shells, so no path by way of radicals, or of the solid's own electrons and holes, was searched.", "structures_and_vibrations": "B3LYP-D4 in PySCF, in a C-PCM continuum of water with SMD's radii (but at least 2 Å for metals), then converged the lowest candidates, followed each saddle downhill to both its ends by relaxations in short steps, and gave the vibrations, by differences of its forces. Its basis is def2-SVP on H to F, and def2-TZVP on heavier atoms without the main groups' f functions, with diffuse functions on N, chalcogens and halogens. Every structure, vibration and energy here is from DFT or beyond. ", "energies": "Final energies are single points by PySCF, in the def2-TZVPD basis with density fitting, in SMD's continuum of water at 25 °C, with SMD18's radii for Br and I and at least 2 Å for each metal. Elements past Kr have def2's scalar-relativistic core potentials, and there is no other relativity, no spin–orbit coupling and no counterpoise correction. The second continuum is C-PCM, with 1.2 times the van der Waals radii (1.32 Å for H, and at least 2.4 Å for metals) and no surface tensions. The values in a vacuum are on the same structures. There most ions with two or more negative charges don't bind their last electrons, which only the basis holds in. CCSD(T) is a composite estimate of its basis limit in a vacuum, with ωB97M-V's solvation energy added: Hartree–Fock in quadruple zeta, MP2's correlation extrapolated from triple and quadruple zeta (both by PySCF), and Psi4's DLPNO-CCSD(T) less its local MP2 in triple zeta, with its normal cut-offs, but for a tight one on pairs and looser ones on triples. The bases are jun-cc-pV(n+d)Z for H, B to F and Al to Cl, cc-pwCVnZ for the d block, and aug-cc-pwCVnZ less its highest diffuse shell for the heavier p block, with core potentials from Cu on. The d block's outer cores and the heavier p block's d shells are correlated, and other cores are frozen. On 14 small reactions of ours, the local approximation was 0.014 eV (0.6% of their mean size) from canonical CCSD(T) on average, and at most 0.04 eV (3%), and bound every complex a little too weakly.", "charges_and_bond_orders": "Charges, Wiberg's bond orders (both in intrinsic atomic orbitals) and frontier levels are ωB97M-V's in SMD. Atoms are numbered by their lines in that point's own structure, and angles are in degrees.", "free_energies": "A free energy adds to each method's energy the zero-point and thermal terms of a rigid rotor and harmonic oscillator, with Grimme's free-rotor entropy for soft modes, at 1 mol/L. Each state is the lowest arrangement that was found for it, with no symmetry number or entropy of conformers, so values are for one bond. Changes of conformer and of hydrogen bonds, the moves of protons away from an intermediate's centre or within the reactants' and products' complexes, and a metal's uptake of water are all taken to be fast.", "barriers_and_rates": "The barrier is the largest rise in free energy along the path, from the separate reactants, their complex, or any intermediate that is reached before that rise's top. B3LYP-D4, with estimated thermal terms, judges which minima off the path are so reached. But where such a minimum seemed deep enough to raise the barrier, and its way in lay within about 30 kJ/mol of that top, ωB97M-V at 25 °C settles it for all methods. Every method's barrier is along the path that is lowest by ωB97M-V, which needn't be its own lowest. Rates are Eyring's, with no tunnelling or recrossing. The continuum is that of pure water at 25 °C at every temperature, which is a rough stand-in for a hot or concentrated bath, and its own entropy is counted in the energy. Bringing molecules together costs a gas's entropy here, so a barrier from the separate reactants probably grows too fast with temperature, by roughly 15 kJ/mol in 100 K, and these rates give no reliable activation energy."}, "known_errors": "These calculations missed their check against measurements, in every method. On 31 measured rates of molecules in water, ωB97M-V's barriers are 13 kJ/mol (17%) off on average, which is over a hundredfold in rate. It orders 49 of 53 clearly different pairs of molecules' rates rightly, but its differences are about as far off as the measured ones are large. Against 19 etch rates of Si, Ge and their compounds, each taken as one site's barrier, it's 27 kJ/mol (30%) off, and orders only 16 of 21 clear pairs rightly, so it doesn't predict selectivities. Its 22 activation energies are 30 kJ/mol (51%) too low on average. No molecule tested an oxidation, fluoride's attack on Si, or any bond of Si or Ge but Si–O, and nothing tested HfO₂, ZrO₂, a low-k film or any III–V compound but AlN. For metals, ωB97M-V's barriers are 15 kJ/mol (29%) too low on average for eight exchanges on dissolved Al and Ga. Against nine etch rates of metals' oxides they are 44 (54%) too low, and order only 8 of 14 clear pairs rightly. The products' complex is the lowest oxidised form that was found, which may lie further steps beyond the last saddle. In our own tests, three new searches in place of the one, with an earlier and less thorough way of following them up, moved 102 barriers by 4 kJ/mol (6%) on average, 13 of them by over 10, and by at most 26. Converging and vibrating the structures again in a triple-zeta basis on every atom moved 21 smaller cases' barriers by 1.2 kJ/mol (1.4%) on average, and by at most 4. The forces leave out the grid's response. Adding it, on a finer grid, moved 34 structures' free energies by 0.3 kJ/mol on average (0.4% of a typical barrier), and by at most 3.", "separate_reactants": {"about": "The zero of every level is the cluster alone at 1 mol/L, and the etchant together with its waters at 1 mol/L, each in the continuum. Its metal has taken up no more water there, so the other levels include any that it then binds.", "cluster": {"centre": "Ga2", "centre's_charge": 0.66, "centre's_neighbours": [{"atoms": "Ga2–Sb5", "group": "SbH₂, which leaves", "length_ang": 2.623, "bond_order": 1.0, "charge": 0.21}, {"atoms": "Ga2–O1", "group": "OH₂", "length_ang": 2.065, "bond_order": 0.36, "charge": -0.68, "hydrogen_bonds_accepted": 0, "angle_from_the_leaving_atom": 108}, {"atoms": "Ga2–Cl3", "group": "Cl", "length_ang": 2.251, "bond_order": 0.79, "charge": -0.45, "hydrogen_bonds_accepted": 0, "angle_from_the_leaving_atom": 119}, {"atoms": "Ga2–Cl4", "group": "Cl", "length_ang": 2.245, "bond_order": 0.8, "charge": -0.45, "hydrogen_bonds_accepted": 0, "angle_from_the_leaving_atom": 121}], "highest_filled_eV": -8.748, "lowest_empty_eV": 0.422}, "etchant_with_its_waters": {"molecules": "Br₂ + 3 H₂O", "highest_filled_eV": -10.141}}, "mechanism": "oxidation in several steps", "lowest_path_found": [{"point": "held point 1", "what": "No lower saddle was found for this part, in which Sb5–Br7 forms and Br6–Br7 breaks. In its place this is the structure relaxed with Sb5–Br7 held apart, from which DFT falls to the bonded side when it's let go.", "force_left_on_that_bond_eV_per_ang": 0.12, "free_energy_at_25_C_kJ_per_mol": {"ωB97M-V": 7.8, "PBE0-D3(BJ)": 3.5, "r²SCAN-D4": 9.1, "LC-ωPBE-D3(BJ)": -0.1, "ωB97M-V in C-PCM": 4.3}, "energy_without_thermal_terms_by_ωB97M-V_kJ_per_mol": -46.9, "centre": "Ga2", "centre's_charge": 0.65, "centre's_neighbours": [{"atoms": "Ga2–Sb5", "group": "SbH₂, which leaves", "length_ang": 2.623, "bond_order": 0.99, "charge": 0.17}, {"atoms": "Ga2–O1", "group": "OH₂", "length_ang": 1.976, "bond_order": 0.45, "charge": -0.72, "hydrogen_bonds_accepted": 0, "angle_from_the_leaving_atom": 110}, {"atoms": "Ga2–Cl3", "group": "Cl", "length_ang": 2.284, "bond_order": 0.73, "charge": -0.45, "hydrogen_bonds_accepted": 1, "angle_from_the_leaving_atom": 115}, {"atoms": "Ga2–Cl4", "group": "Cl", "length_ang": 2.248, "bond_order": 0.8, "charge": -0.45, "hydrogen_bonds_accepted": 0, "angle_from_the_leaving_atom": 122}], "other_changing_bonds": [{"atoms": "Sb5–Br7", "length_ang": 4.586, "bond_order": 0}], "other_imaginary_modes_counted_as_real_per_cm": ["15i", "13i"]}, {"point": "intermediate 1", "what": "an intermediate with the bond whole, and no new group other than water on the metal, after the oxidant has split", "molecules": "GaSbH₄OBrCl₂⁺ + Br⁻ + 3 H₂O", "free_energy_at_25_C_kJ_per_mol": {"ωB97M-V": -144.4, "PBE0-D3(BJ)": -158.0, "r²SCAN-D4": -151.2, "LC-ωPBE-D3(BJ)": -171.4, "ωB97M-V in C-PCM": -119.4}, "energy_without_thermal_terms_by_ωB97M-V_kJ_per_mol": -214.6, "centre": "Ga2", "centre's_charge": 0.82, "centre's_neighbours": [{"atoms": "Ga2–Sb5", "group": "SbH₂(Br), which leaves", "length_ang": 2.689, "bond_order": 0.72, "charge": 0.87}, {"atoms": "Ga2–O1", "group": "OH₂", "length_ang": 1.911, "bond_order": 0.5, "charge": -0.73, "hydrogen_bonds_accepted": 0, "angle_from_the_leaving_atom": 103}, {"atoms": "Ga2–Cl3", "group": "Cl", "length_ang": 2.189, "bond_order": 0.88, "charge": -0.38, "hydrogen_bonds_accepted": 0, "angle_from_the_leaving_atom": 111}, {"atoms": "Ga2–Cl4", "group": "Cl", "length_ang": 2.194, "bond_order": 0.87, "charge": -0.39, "hydrogen_bonds_accepted": 0, "angle_from_the_leaving_atom": 112}]}, {"point": "held point 2", "what": "No lower saddle was found for this part, in which Sb5–Br7 forms. In its place this is the structure relaxed with Sb5–Br7 held apart, from which DFT falls to the bonded side when it's let go.", "force_left_on_that_bond_eV_per_ang": 0.12, "free_energy_at_25_C_kJ_per_mol": {"ωB97M-V": -144.0, "PBE0-D3(BJ)": -154.2, "r²SCAN-D4": -148.7, "LC-ωPBE-D3(BJ)": -170.4, "ωB97M-V in C-PCM": -122.2}, "energy_without_thermal_terms_by_ωB97M-V_kJ_per_mol": -217.5, "centre": "Ga2", "centre's_charge": 0.84, "centre's_neighbours": [{"atoms": "Ga2–Sb5", "group": "SbH₂(Br), which leaves", "length_ang": 2.707, "bond_order": 0.69, "charge": 0.88}, {"atoms": "Ga2–O1", "group": "OH₂", "length_ang": 1.896, "bond_order": 0.51, "charge": -0.73, "hydrogen_bonds_accepted": 0, "angle_from_the_leaving_atom": 105}, {"atoms": "Ga2–Cl3", "group": "Cl", "length_ang": 2.187, "bond_order": 0.88, "charge": -0.38, "hydrogen_bonds_accepted": 0, "angle_from_the_leaving_atom": 111}, {"atoms": "Ga2–Cl4", "group": "Cl", "length_ang": 2.189, "bond_order": 0.88, "charge": -0.38, "hydrogen_bonds_accepted": 0, "angle_from_the_leaving_atom": 109}], "other_changing_bonds": [{"atoms": "Sb5–Br7", "length_ang": 4.186, "bond_order": 0.03}]}, {"point": "intermediate 2", "what": "an intermediate with the bond whole, and no new group other than water on the metal, after the oxidant has split", "molecules": "GaSbH₄OBr₂Cl₂ + 3 H₂O", "free_energy_at_25_C_kJ_per_mol": {"ωB97M-V": -178.5, "PBE0-D3(BJ)": -194.2, "r²SCAN-D4": -189.7, "LC-ωPBE-D3(BJ)": -206.9, "ωB97M-V in C-PCM": -167.0}, "energy_without_thermal_terms_by_ωB97M-V_kJ_per_mol": -250.6, "centre": "Ga2", "centre's_charge": 0.81, "centre's_neighbours": [{"atoms": "Ga2–Sb5", "group": "SbH₂(Br)(Br), which leaves", "length_ang": 2.697, "bond_order": 0.71, "charge": 0.84}, {"atoms": "Ga2–O1", "group": "OH₂", "length_ang": 1.912, "bond_order": 0.5, "charge": -0.72, "hydrogen_bonds_accepted": 0, "angle_from_the_leaving_atom": 102}, {"atoms": "Ga2–Cl3", "group": "Cl", "length_ang": 2.186, "bond_order": 0.88, "charge": -0.37, "hydrogen_bonds_accepted": 0, "angle_from_the_leaving_atom": 113}, {"atoms": "Ga2–Cl4", "group": "Cl", "length_ang": 2.188, "bond_order": 0.88, "charge": -0.38, "hydrogen_bonds_accepted": 0, "angle_from_the_leaving_atom": 111}], "imaginary_modes_counted_as_real_per_cm": ["24i"]}, {"point": "saddle 1", "what": "Between the two ends of its descents, Ga2–Sb5 breaks.", "unstable_mode_per_cm": "75i", "that_mode_mostly_changes": ["Ga2–Sb5"], "free_energy_at_25_C_kJ_per_mol": {"ωB97M-V": -175.3, "PBE0-D3(BJ)": -180.2, "r²SCAN-D4": -184.3, "LC-ωPBE-D3(BJ)": -191.2, "ωB97M-V in C-PCM": -162.3}, "energy_without_thermal_terms_by_ωB97M-V_kJ_per_mol": -253.1, "centre": "Ga2", "centre's_charge": 0.94, "centre's_neighbours": [{"atoms": "Ga2–Sb5", "group": "SbH₂(Br)(Br), which leaves", "length_ang": 3.097, "bond_order": 0.38, "charge": 0.69}, {"atoms": "Ga2–O1", "group": "OH₂", "length_ang": 1.997, "bond_order": 0.41, "charge": -0.69, "hydrogen_bonds_accepted": 0, "angle_from_the_leaving_atom": 79}, {"atoms": "Ga2–Cl3", "group": "Cl", "length_ang": 2.198, "bond_order": 0.86, "charge": -0.4, "hydrogen_bonds_accepted": 0, "angle_from_the_leaving_atom": 116}, {"atoms": "Ga2–Cl4", "group": "Cl", "length_ang": 2.2, "bond_order": 0.85, "charge": -0.4, "hydrogen_bonds_accepted": 0, "angle_from_the_leaving_atom": 122}, {"atoms": "Ga2–O9", "group": "OH₂", "length_ang": 1.993, "bond_order": 0.42, "charge": -0.69, "hydrogen_bonds_accepted": 0, "angle_from_the_leaving_atom": 80}]}, {"point": "the products' complex", "molecules": "GaH₂OBrCl₂ + SbH₄OBr + 2 H₂O", "free_energy_at_25_C_kJ_per_mol": {"ωB97M-V": -245.7, "PBE0-D3(BJ)": -241.4, "r²SCAN-D4": -244.0, "LC-ωPBE-D3(BJ)": -258.8, "ωB97M-V in C-PCM": -243.8}, "energy_without_thermal_terms_by_ωB97M-V_kJ_per_mol": -315.2, "centre": "Ga2", "centre's_charge": 0.85, "centre's_neighbours": [{"atoms": "Ga2–Sb5", "group": "SbH₂(Br)(O), which leaves", "length_ang": 4.562, "bond_order": 0, "charge": 0.67}, {"atoms": "Ga2–O1", "group": "OH₂", "length_ang": 1.912, "bond_order": 0.48, "charge": -0.72, "hydrogen_bonds_accepted": 0}, {"atoms": "Ga2–Cl3", "group": "Cl", "length_ang": 2.209, "bond_order": 0.83, "charge": -0.42, "hydrogen_bonds_accepted": 0}, {"atoms": "Ga2–Cl4", "group": "Cl", "length_ang": 2.21, "bond_order": 0.81, "charge": -0.41, "hydrogen_bonds_accepted": 0}, {"atoms": "Ga2–Br7", "group": "Br", "length_ang": 2.346, "bond_order": 0.89, "charge": -0.35, "hydrogen_bonds_accepted": 0}]}], "barrier": {"at_25_C_kJ_per_mol": {"ωB97M-V": 7.8, "PBE0-D3(BJ)": 13.9, "LC-ωPBE-D3(BJ)": 15.8, "ωB97M-V in C-PCM": 4.8}, "range_over_the_methods_kJ_per_mol": 11.0, "by_ωB97M-V_it_runs": "from the separate reactants to held point 1", "its_parts_by_ωB97M-V_kJ_per_mol": {"energy_in_a_vacuum": -115.4, "the_continuum": 68.5, "zero_point_energy": 2.3, "thermal_enthalpy": 1.3, "minus_T_times_entropy": 51.1}, "the_same_rise_by_the_structures'_B3LYP-D4_kJ_per_mol": 9.9}, "rates": [{"celsius": 25, "barrier_by_ωB97M-V_kJ_per_mol": 7.8, "log10_of_the_rate_per_second_with_1_mol_per_L_of_etchant": {"ωB97M-V": 11.4, "PBE0-D3(BJ)": 10.4, "r²SCAN-D4": 11.2, "LC-ωPBE-D3(BJ)": 10.0, "ωB97M-V in C-PCM": 12.0}}, {"celsius": 80, "barrier_by_ωB97M-V_kJ_per_mol": 18.2, "log10_of_the_rate_per_second_with_1_mol_per_L_of_etchant": {"ωB97M-V": 10.2, "PBE0-D3(BJ)": 10.7, "r²SCAN-D4": 10.0, "LC-ωPBE-D3(BJ)": 10.4, "ωB97M-V in C-PCM": 10.7}}], "no_reactants'_complex": "By ωB97M-V at 25 °C, the lowest that was found lies above both the separate reactants and a saddle or held point that leads on from it, so it's left out, and the path starts from the separate reactants.", "other_minima": [{"point": "intermediate 3", "what": "an intermediate with the bond whole, and a new group other than water on the metal, after the oxidant has split", "molecules": "GaSbH₄OBr₂Cl₂ + 3 H₂O", "free_energy_at_25_C_kJ_per_mol": {"ωB97M-V": -187.7, "PBE0-D3(BJ)": -197.1, "r²SCAN-D4": -191.1, "LC-ωPBE-D3(BJ)": -216.1, "ωB97M-V in C-PCM": -173.1}, "energy_without_thermal_terms_by_ωB97M-V_kJ_per_mol": -258.9, "centre": "Ga2", "centre's_charge": 0.55, "centre's_neighbours": [{"atoms": "Ga2–Sb5", "group": "SbH₂(Br)(O), which leaves", "length_ang": 2.694, "bond_order": 0.72, "charge": 0.97}, {"atoms": "Ga2–Cl3", "group": "Cl", "length_ang": 2.223, "bond_order": 0.79, "charge": -0.39, "hydrogen_bonds_accepted": 1, "angle_from_the_leaving_atom": 107}, {"atoms": "Ga2–Cl4", "group": "Cl", "length_ang": 2.217, "bond_order": 0.8, "charge": -0.39, "hydrogen_bonds_accepted": 1, "angle_from_the_leaving_atom": 113}, {"atoms": "Ga2–Br7", "group": "Br", "length_ang": 2.354, "bond_order": 0.89, "charge": -0.33, "hydrogen_bonds_accepted": 0, "angle_from_the_leaving_atom": 107}], "imaginary_modes_counted_as_real_per_cm": ["6i"]}], "ways_into_side_wells": [{"from": "intermediate 1", "to": "an intermediate with the bond whole, and no new group other than water on the metal, after the oxidant has split", "point": "held point 3", "what": "No lower saddle was found for this part, in which Sb5–O10 forms. In its place this is the structure relaxed with Sb5–O10 held apart, from which DFT falls to the bonded side when it's let go.", "force_left_on_that_bond_eV_per_ang": 0.02, "free_energy_at_25_C_kJ_per_mol": {"ωB97M-V": -142.5, "PBE0-D3(BJ)": -144.9, "r²SCAN-D4": -145.4, "LC-ωPBE-D3(BJ)": -160.9, "ωB97M-V in C-PCM": -130.9}, "energy_without_thermal_terms_by_ωB97M-V_kJ_per_mol": -217.2, "centre": "Ga2", "centre's_charge": 0.87, "centre's_neighbours": [{"atoms": "Ga2–Sb5", "group": "SbH₂(Br), which leaves", "length_ang": 2.776, "bond_order": 0.61, "charge": 0.86}, {"atoms": "Ga2–O1", "group": "OH₂", "length_ang": 2.134, "bond_order": 0.31, "charge": -0.69, "hydrogen_bonds_accepted": 0, "angle_from_the_leaving_atom": 79}, {"atoms": "Ga2–Cl3", "group": "Cl", "length_ang": 2.211, "bond_order": 0.86, "charge": -0.39, "hydrogen_bonds_accepted": 0, "angle_from_the_leaving_atom": 124}, {"atoms": "Ga2–Cl4", "group": "Cl", "length_ang": 2.282, "bond_order": 0.73, "charge": -0.46, "hydrogen_bonds_accepted": 0, "angle_from_the_leaving_atom": 90}, {"atoms": "Ga2–O9", "group": "OH₂", "length_ang": 1.945, "bond_order": 0.47, "charge": -0.7, "hydrogen_bonds_accepted": 0, "angle_from_the_leaving_atom": 114}], "other_changing_bonds": [{"atoms": "Sb5–O10", "length_ang": 3.649, "bond_order": 0}]}, {"from": "an intermediate with the bond whole, and no new group other than water on the metal, after the oxidant has split", "to": "intermediate 3", "point": "saddle 2", "what": "Between the two ends of its descents, Ga2–Br6 forms.", "unstable_mode_per_cm": "69i", "that_mode_mostly_changes": ["Ga2–Br6"], "free_energy_at_25_C_kJ_per_mol": {"ωB97M-V": -154.0, "PBE0-D3(BJ)": -157.8, "r²SCAN-D4": -157.4, "LC-ωPBE-D3(BJ)": -175.6, "ωB97M-V in C-PCM": -150.2}, "energy_without_thermal_terms_by_ωB97M-V_kJ_per_mol": -233.3, "centre": "Ga2", "centre's_charge": 0.71, "centre's_neighbours": [{"atoms": "Ga2–Sb5", "group": "SbH₂(Br)(O), which leaves", "length_ang": 2.68, "bond_order": 0.73, "charge": 0.96}, {"atoms": "Ga2–O1", "group": "OH₂", "length_ang": 1.956, "bond_order": 0.44, "charge": -0.68, "hydrogen_bonds_accepted": 0, "angle_from_the_leaving_atom": 115}, {"atoms": "Ga2–Cl3", "group": "Cl", "length_ang": 2.256, "bond_order": 0.75, "charge": -0.45, "hydrogen_bonds_accepted": 0, "angle_from_the_leaving_atom": 99}, {"atoms": "Ga2–Cl4", "group": "Cl", "length_ang": 2.191, "bond_order": 0.88, "charge": -0.37, "hydrogen_bonds_accepted": 0, "angle_from_the_leaving_atom": 121}, {"atoms": "Ga2–Br6", "group": "Br", "length_ang": 3.052, "bond_order": 0.28, "charge": -0.66, "hydrogen_bonds_accepted": 1, "angle_from_the_leaving_atom": 79}]}], "net_reaction": {"about": "That bond's reaction with the neutral reagent, between separate molecules in the continuum with no explicit water, each at 1 mol/L but for water, which is pure. The path's own products may differ from these, as by taking up water. Against eight measured equilibria, ωB97M-V's net reactions are 28 kJ/mol (109%) too favourable for the four in which HF replaces a borate's OH, and 6 (47%) off on average for the rest.", "smiles": "BrBr + [OH2]->[Ga]([Cl])([Cl])[SbH2] >> [Br][SbH2] + [OH2]->[Ga]([Cl])([Cl])[Br]", "free_energy_at_25_C_kJ_per_mol": {"ωB97M-V": -241.9, "PBE0-D3(BJ)": -235.3, "r²SCAN-D4": -243.0, "LC-ωPBE-D3(BJ)": -247.2, "CCSD(T)": -237.8, "ωB97M-V in C-PCM": -229.4}, "energy_without_thermal_terms_by_ωB97M-V_kJ_per_mol": -241.6}, "other_saddles_or_held_points": {"about": "These are the structures' own B3LYP-D4 energies, with no thermal terms, above the separate reactants. None is on the paths above.", "list": [{"between": ["the products' complex", "an intermediate with the bond whole, and no new group other than water on the metal, after the oxidant has split"], "is_a_saddle": true, "energy_kJ_per_mol": -227.2, "changing_bonds_ang": ["Ga–Sb 3.11"]}, {"between": ["the products' complex", "intermediate 1"], "is_a_saddle": true, "energy_kJ_per_mol": -207.3, "changing_bonds_ang": ["Ga–Sb 2.97"]}, {"between": ["the reactants' complex", "a side reaction's product"], "is_a_saddle": true, "energy_kJ_per_mol": -67.9, "changing_bonds_ang": ["Sb–Br 3.11", "Sb–H 2.12", "Br–Br 2.92", "O–H 4.61"]}]}, "starts_in_the_search": 7429, "doubts": ["Some of these results are doubtful; see the notes after them."], "series": ["GaCl₂(H₂O) bound to an element of group V, in which what changes is the group that leaves", "GaCl₂(H₂O)–SbH₂ with each etchant"], "structures_ang": {"the separate cluster": ["O -0.342 0.599 1.341", "Ga -0.370 -0.819 -0.159", "Cl 0.572 -2.568 0.899", "Cl -2.586 -1.185 -0.148", "Sb 0.808 0.188 -2.275", "H 0.518 1.045 1.445", "H -0.618 0.324 2.235", "H -0.066 1.654 -2.063", "H 2.084 0.763 -1.275"], "held point 1": ["O -0.401 0.331 -1.584", "Ga 1.107 1.272 -0.723", "Cl 0.016 2.692 0.695", "Cl 1.785 2.552 -2.442", "Sb 2.682 -0.473 0.440", "Br -0.345 -5.735 3.772", "Br 0.776 -4.019 2.636", "O -1.457 -1.328 0.134", "O -0.576 -0.068 2.411", "O -2.284 1.901 -2.569", "H -0.841 -0.335 -0.959", "H -1.120 0.920 -1.966", "H 3.647 0.780 1.112", "H 3.698 -0.580 -0.942", "H -1.138 -0.954 0.995", "H -1.047 -2.204 0.066", "H 0.317 -0.384 2.623", "H -0.428 0.826 2.047", "H -2.183 2.800 -2.216", "H -2.208 2.006 -3.531"], "intermediate 1": ["O -0.499 -1.127 -1.408", "Ga 1.087 -1.931 -0.708", "Cl 0.517 -3.481 0.730", "Cl 2.247 -2.676 -2.414", "Sb 2.298 0.125 0.531", "Br 2.536 -0.473 2.992", "Br -0.216 3.391 0.295", "O -2.397 -0.901 0.280", "O -1.274 0.793 2.048", "O 0.016 1.268 -2.225", "H -1.278 -1.060 -0.733", "H -0.334 -0.181 -1.758", "H 1.484 1.617 0.616", "H 3.910 0.447 0.173", "H -2.033 -0.291 0.978", "H -2.559 -1.745 0.731", "H -1.869 1.114 2.742", "H -0.989 1.602 1.563", "H -0.558 1.586 -2.939", "H -0.090 1.925 -1.495"], "held point 2": ["O -1.201 -1.215 -0.565", "Ga 0.229 -2.264 0.107", "Cl -0.365 -3.174 2.004", "Cl 0.805 -3.699 -1.442", "Sb 2.273 -0.528 0.481", "Br 4.349 -1.531 -0.603", "Br -0.412 1.987 2.479", "O 0.102 2.750 -0.696", "O -2.620 -0.030 1.214", "O -0.416 0.568 -2.196", "H -0.911 -0.493 -1.248", "H -1.779 -0.756 0.148", "H 2.877 -0.250 2.024", "H 2.278 0.977 -0.262", "H -0.027 2.533 0.258", "H 1.041 2.980 -0.769", "H -1.994 0.586 1.674", "H -2.910 -0.653 1.899", "H -1.093 0.822 -2.842", "H -0.226 1.390 -1.666"], "intermediate 2": ["O -1.592 0.039 0.432", "Ga -1.006 0.144 -1.385", "Cl -1.106 2.245 -1.978", "Cl -2.248 -1.174 -2.612", "Sb 1.521 -0.785 -1.218", "Br 2.794 1.585 -1.798", "Br 0.616 -3.369 -0.646", "O 1.271 3.077 0.850", "O -2.097 -2.404 1.144", "O 0.230 0.860 2.012", "H -1.850 -0.899 0.730", "H -0.867 0.373 1.091", "H 2.400 -0.860 0.207", "H 2.422 -1.492 -2.442", "H 1.709 2.754 0.037", "H 0.549 3.641 0.531", "H -2.928 -2.748 0.778", "H -1.391 -2.870 0.651", "H 0.625 1.676 1.604", "H 0.948 0.206 2.012"], "saddle 1": ["O -0.087 -1.973 -1.263", "Ga 1.302 -0.609 -0.818", "Cl 2.994 -2.010 -0.769", "Cl 0.897 0.634 -2.588", "Sb -0.478 -0.508 1.714", "Br 0.867 -2.397 3.169", "Br -2.249 1.553 0.567", "O 0.781 2.984 0.416", "O 2.198 0.854 0.197", "O -2.457 -1.028 -1.567", "H -1.040 -1.612 -1.387", "H -0.144 -2.723 -0.645", "H -0.442 0.529 3.056", "H -1.933 -1.313 2.048", "H -0.156 2.695 0.382", "H 0.899 3.556 -0.360", "H 1.644 1.714 0.299", "H 2.516 0.610 1.084", "H -2.612 -0.761 -2.488", "H -2.498 -0.197 -1.048"], "the products' complex": ["O -1.608 -0.246 0.037", "Ga -1.263 -1.863 -0.924", "Cl -3.216 -2.464 -1.763", "Cl 0.150 -1.429 -2.566", "Sb 1.886 0.844 0.965", "Br 2.110 -0.378 3.400", "Br -0.436 -3.449 0.593", "O 1.727 1.443 -1.543", "O -0.967 1.973 -1.100", "O -1.258 -0.201 2.618", "H -1.417 -0.222 1.032", "H -1.347 0.641 -0.399", "H 3.559 0.590 0.662", "H 1.498 -0.678 0.293", "H 1.842 0.660 -2.108", "H 2.391 2.088 -1.839", "H -0.029 1.885 -1.383", "H -1.477 2.088 -1.918", "H -0.348 -0.371 2.932", "H -1.793 -0.909 3.012"], "intermediate 3": ["O 2.824 1.555 0.695", "Ga -1.240 1.582 0.271", "Cl -3.187 1.104 -0.691", "Cl 0.168 2.286 -1.291", "Sb -0.415 -0.665 1.507", "Br -2.637 -0.853 3.015", "Br -1.501 3.215 1.947", "O -1.768 -1.715 -1.844", "O 1.571 -0.800 0.374", "O 0.904 -1.153 -2.164", "H -1.806 -2.260 -1.042", "H 2.785 1.841 1.622", "H -0.600 -2.239 0.968", "H 0.568 -0.661 2.864", "H -2.255 -0.906 -1.605", "H -0.068 -1.329 -2.091", "H 2.080 0.052 0.485", "H 2.225 2.161 0.226", "H 1.382 -0.906 -0.609", "H 0.969 -0.309 -2.637"], "held point 3": ["O 0.287 1.097 1.738", "Ga 1.175 1.355 -0.185", "Cl 2.367 3.041 0.609", "Cl 1.708 1.447 -2.402", "Sb -1.519 1.536 -0.832", "Br -1.917 3.590 -2.304", "Br 0.956 -1.837 2.824", "O 0.472 -1.996 -1.529", "O 1.836 -0.466 -0.007", "O -1.405 -1.891 0.417", "H 1.716 -0.900 0.879", "H 0.496 1.806 2.371", "H -2.215 0.396 -1.864", "H -2.761 1.799 0.280", "H -2.054 -2.605 0.523", "H -0.315 -2.029 -0.924", "H 1.365 -1.093 -0.682", "H 0.457 0.235 2.209", "H -0.820 -1.959 1.202", "H 0.171 -1.526 -2.323"], "saddle 2": ["O -2.021 -0.025 0.432", "Ga -1.331 1.215 -0.914", "Cl -1.302 3.012 0.450", "Cl -2.734 1.724 -2.517", "Sb 1.298 1.035 -1.405", "Br -1.137 -1.575 -2.136", "Br 1.332 2.164 -3.822", "O 1.579 -0.055 0.658", "O 1.183 -2.611 0.012", "O -0.482 0.203 2.514", "H -1.950 -0.935 0.068", "H -1.488 0.011 1.296", "H 2.146 -0.300 -1.951", "H 2.404 2.135 -0.779", "H 0.892 0.164 1.331", "H 1.472 -1.036 0.493", "H 0.458 -2.467 -0.637", "H 0.784 -3.144 0.718", "H -0.475 -0.525 3.157", "H -0.627 1.012 3.033"]}, "notes_on_the_results": {"doubts": ["By ωB97M-V, the way into intermediate 3 is within 4 kJ/mol of the highest top still to be crossed, so it's uncertain whether that minimum is reached. With it the barrier is 44 kJ/mol.", "The highest point of the climb is held point 1, and no saddle, so the barrier is only a rough one."]}, "run_times": ["search by a learned potential (OrbMol-v2) plus a model of solvation, 5 runs (11 to 20 atoms): 99 to 1,599 s each on 16 vCPUs (AMD EPYC, Intel Xeon).", "convergence of saddles, with the descents to their ends, by B3LYP-D4 in C-PCM water, in PySCF, 13 runs (20 atoms): 216 to 4,158 s each on 16 vCPUs (AMD EPYC).", "relaxation of the lowest candidates by B3LYP-D4 in C-PCM water, in PySCF, 8 runs (20 atoms): 485 to 825 s each on 16 vCPUs (AMD EPYC).", "vibrations by B3LYP-D4 in C-PCM water, in PySCF, 11 runs (20 atoms): 799 to 1,694 s each on 16 vCPUs (AMD EPYC, Intel Xeon).", "def2-TZVPD single points in PySCF, in four functionals in SMD water, and in ωB97M-V also in C-PCM and a vacuum, 16 runs (20 atoms): 375 to 734 s each on 8 vCPUs (AMD EPYC, Intel Xeon).", "search by a learned potential (OrbMol-v2) plus a model of solvation, 4 runs (2 to 9 atoms): 14 to 196 s each on 4 vCPUs (AMD EPYC).", "relaxation of the lowest candidates by B3LYP-D4 in C-PCM water, in PySCF, 5 runs (2 to 11 atoms): 15 to 268 s each on 4 vCPUs (AMD EPYC).", "vibrations by B3LYP-D4 in C-PCM water, in PySCF, 5 runs (2 to 11 atoms): 10 to 282 s each on 4 vCPUs (AMD EPYC).", "def2-TZVPD single points in PySCF, in four functionals in SMD water, and in ωB97M-V also in C-PCM and a vacuum, 5 runs (2 to 11 atoms): 29 to 150 s each on 4 vCPUs (AMD EPYC)."]}